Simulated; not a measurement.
{"formula": "C14H22Cd2N6O12", "space_group": "P-1", "property": "relaxed structure and formation energy", "method": {"name": "r²SCAN+rVV10", "program": "dft", "known_error": "On molecular and organic crystals with hydrogen in our tests, none with a Hubbard U, it put 14 formation energies 0.1 eV per atom below their measured enthalpies, and made volumes 5% too small, on average. Its competing phases and elements may have used any of our builds. Put on one zero, their energies agreed within 0.13 meV per atom in nine of ten, but about one magnetic run in fifty ended in another state."}, "notes": ["DFT took every step of the relaxation. No distortion of lower symmetry was looked for, except any that an order of spins or orbitals brings, so the crystal may be unstable against one.", "The hull is built from a list of measured and predicted phases of these elements, in the same method. Most of those were relaxed by a learned potential and then loosely by DFT, which in a few left the potential's cell as it was.", "The formation energy leaves out zero-point energy, which matters with so much hydrogen.", "An organic compound can lie far above the hull and still keep, since its bonds change only over high barriers.", "The groups are judged by their atoms' distances, and leave out bonds to metals.", "A label such as C1 counts that element's sites, in the structure's order.", "The formation energy is relative to hcp Cd, graphite, O₂ molecules, N₂ molecules and H₂ molecules.", "Our list of phases has no other structure of this formula, so none was compared.", "The gap in r²SCAN+rVV10 is typically 20 to 30% too narrow, by our tests."], "structure": {"cell": {"a": 7.528, "b": 7.725, "c": 9.6, "alpha": 82.01, "beta": 83.66, "gamma": 70.46}, "sites": [["Cd", "2i", 0.2162, 0.365, 0.1067], ["C", "2i", -0.0067, 0.7662, 0.4578], ["C", "2i", 0.0818, 0.9493, 0.0451], ["C", "2i", 0.1079, 0.6949, 0.6669], ["C", "2i", 0.1239, 0.7436, 0.0661], ["C", "2i", 0.1408, 0.2655, 0.4437], ["C", "2i", 0.3311, 0.7552, 0.4676], ["C", "2i", 0.4729, 0.5693, 0.4351], ["O", "2i", 0.013, 0.6713, 0.0265], ["O", "2i", 0.2705, 0.6437, 0.1273], ["O", "2i", 0.3291, 0.0734, 0.7533], ["O", "2i", 0.3694, 0.3584, 0.8921], ["O", "2i", 0.3995, 0.0353, 0.1541], ["O", "2i", 0.4686, 0.7757, 0.7907], ["N", "2i", 0.0674, 0.3106, 0.3135], ["N", "2i", 0.1496, 0.741, 0.5296], ["N", "2i", 0.4647, 0.9389, 0.796], ["H", "2i", 0.0092, 0.1954, 0.6542], ["H", "2i", 0.0547, 0.9979, 0.1498], ["H", "2i", 0.2062, 0.6669, 0.7474], ["H", "2i", 0.2105, 0.9772, 0.0015], ["H", "2i", 0.2833, 0.258, 0.4576], ["H", "2i", 0.3033, 0.85, 0.371], ["H", "2i", 0.3842, 0.8175, 0.5422], ["H", "2i", 0.3567, 0.2614, 0.8424], ["H", "2i", 0.4169, 0.5127, 0.3582], ["H", "2i", 0.4021, 0.402, 0.6178], ["H", "2i", 0.5057, 0.341, 0.8872]], "relaxed_in": "r²SCAN+rVV10", "before_relaxation": {"source": "a measured one from the Crystallography Open Database", "space_group": "P-1", "cell": {"a": 7.57, "b": 7.947, "c": 10.163, "alpha": 76.86, "beta": 81.94, "gamma": 68.54}, "sites": [["Cd", "2i", 0.2169, 0.3559, 0.1029], ["C", "2i", 0.0046, 0.7567, 0.4767], ["C", "2i", 0.0763, 0.9378, 0.0473], ["C", "2i", 0.1088, 0.7103, 0.6751], ["C", "2i", 0.1175, 0.7349, 0.0605], ["C", "2i", 0.1273, 0.2713, 0.4268], ["C", "2i", 0.3375, 0.7577, 0.4779], ["C", "2i", 0.4713, 0.5788, 0.4402], ["O", "2i", 0.0101, 0.6772, 0.0138], ["O", "2i", 0.2597, 0.6242, 0.1222], ["O", "2i", 0.3179, 0.0784, 0.7441], ["O", "2i", 0.3849, 0.3514, 0.9006], ["O", "2i", 0.4216, 0.0252, 0.1579], ["O", "2i", 0.4738, 0.7848, 0.788], ["N", "2i", 0.0621, 0.3008, 0.3017], ["N", "2i", 0.1551, 0.7445, 0.5423], ["N", "2i", 0.4533, 0.9472, 0.7901], ["H", "2i", 0.0048, 0.2202, 0.6164], ["H", "2i", 0.0387, 0.969, 0.1364], ["H", "2i", 0.1875, 0.6961, 0.7423], ["H", "2i", 0.1928, 0.9629, 0.0159], ["H", "2i", 0.2456, 0.2709, 0.4426], ["H", "2i", 0.3134, 0.853, 0.397], ["H", "2i", 0.3979, 0.7937, 0.5395], ["H", "2i", 0.4032, 0.2411, 0.8951], ["H", "2i", 0.4109, 0.5442, 0.3777], ["H", "2i", 0.415, 0.4017, 0.6066], ["H", "2i", 0.4913, 0.3608, 0.9077]]}}, "values": {"formation_energy_eV_per_atom": -0.448, "energy_above_hull_meV_per_atom": 285, "cohesive_energy_eV_per_atom": 4.47, "band_gap_eV": 3.7, "gap_is_direct": false, "least_direct_gap_eV": 3.74, "density_g_per_cm3": 2.21, "volume_Å3_per_atom": 9.28, "magnetic_order": "none", "covalent_groups_of_non_metals_per_formula_unit": {"C10H14N4": 1, "C4H4O4": 1, "NO3": 2, "H2O": 2}, "dimensions_of_bonding": 2, "is_polar": false, "nearest_neighbours_Å": {"O–H": 0.98, "C–H": 1.08, "O–N": 1.25, "C–O": 1.26, "C–N": 1.33, "Cd–N": 2.23}, "neighbours": {"Cd": "1 N at 2.23 Å and 6 O at 2.25 to 2.51 Å [distorted CdNO₆ pentagonal bipyramid; 1 more N at 2.88 Å]", "C1 and C5": "1 H at 1.08 Å, 1 C at 1.37 Å and 1 N at 1.37 Å (C–C–N 106 to 109°)", "C2 and C7": "2 H at 1.09 to 1.10 Å (105 to 106° apart) and 2 C at 1.50 to 1.52 Å (C–C–C 114°)", "C3": "1 H at 1.08 Å and 2 N at 1.33 and 1.35 Å (N–C–N 110°)", "C4": "2 O at 1.26 and 1.27 Å (120° apart) and 1 C at 1.50 Å", "C6": "2 H at 1.09 Å (108° apart), 1 N at 1.46 Å and 1 C at 1.52 Å (N–C–C 113°)", "O1": "1 C at 1.26 Å and 2 Cd at 2.37 and 2.42 Å", "O2": "1 C at 1.27 Å and 1 Cd at 2.36 Å (C–O–Cd 94°)", "O3": "1 N at 1.25 Å", "O4": "2 H at 0.98 and 0.99 Å (106° apart) and 1 Cd at 2.25 Å", "O5 and O6": "1 N at 1.26 Å and 1 Cd at 2.46 to 2.51 Å (N–O–Cd 94 to 96°)", "N1": "2 C at 1.33 and 1.37 Å (107° apart) and 1 Cd at 2.23 Å", "N2": "3 C (1 at 1.35, 1 at 1.37 and 1 at 1.46 Å)", "N3": "3 O (1 at 1.25 and 2 at 1.26 Å)", "H1, H2, H3, H4, H5, H6, H7, H9 and H10": "1 C at 1.08 to 1.10 Å", "H8": "1 O at 0.98 Å, facing 1 O at 1.86 Å (O–H···O 178°)", "H11": "1 O at 0.99 Å, facing 1 O at 1.72 Å (O–H···O 169°)"}, "shortest_distances_of_other_pairs_Å": {"Cd–C": 2.75, "Cd–Cd": 3.86}, "lowest_mixture_of_other_formulas": [{"formula": "NH4CH2O2N", "space_group": "Ibam", "share_of_atoms": 0.491, "formation_energy_eV_per_atom": -0.731, "structure_is_from": "the Materials Project"}, {"formula": "C", "share_of_atoms": 0.179}, {"formula": "(NH4)2CO3·H2O", "space_group": "Pnma", "share_of_atoms": 0.152, "formation_energy_eV_per_atom": -0.855, "structure_is_from": "OQMD"}, {"formula": "CdCO3", "space_group": "R-3c", "share_of_atoms": 0.089, "formation_energy_eV_per_atom": -1.547, "structure_is_from": "the Materials Project"}, {"formula": "Cd(OH)2", "space_group": "Cm", "share_of_atoms": 0.089, "formation_energy_eV_per_atom": -1.19, "structure_is_from": "the Materials Project"}], "energy_above_that_mixture_meV_per_atom": 285}, "measured": ["Measured at an unlisted temperature: a = 7.570 Å, b = 7.947 Å, c = 10.163 Å, α = 76.86°, β = 81.94° and γ = 68.54° (Yang et al., CrystEngComm, 2016; COD 7226632). The relaxed volume is 6.0% smaller. In the measured cell, the relaxed fractional coordinates put every atom but H within 0.22 Å of its measured place, and every H within 0.64 Å. A measured place of H is often rough, above all where it was found with X-rays, which hardly see H and put it too near the atom that it is bonded to."], "notes_on_the_results": {"notes": ["Its volume ends 6% smaller than in the measured structure from which it began. The calculation leaves out thermal and zero-point expansion.", "Through its 6 O, Cd shares edges with 1 Cd and 1 N. Through its 3 O, N3 shares an edge with 1 Cd. That count leaves out C.", "The strongest bonds, judged by their lengths, form layers, and the shortest contact between those is O–H at 1.72 Å. Between atoms other than H it is O–O at 2.69 Å.", "Started from a learned potential's guess instead, DFT ends with 34 of the 56 atoms over 0.15 Å from the places that are given, by up to 0.61 Å for H, in a cell that is strained by up to 6%. That is 57 meV higher for all 56 atoms together, though on another k-mesh.", "No moments survive from a start with parallel spins.", "The band gap is indirect, from the zone-boundary point k = (0, 0.5, 0.5) to the zone-boundary point k = (0, 0, 0.5). The least direct gap lies at a point near k = (−0.02, 0.21, 0.36). Here k is in the reciprocal axes of the conventional cell."]}, "run_times": {"relaxation_and_ground_state": ["The learned potential PET-MAD, first guess at the structure, which DFT may not use (56 atoms): 31 s on 4 vCPUs (AMD EPYC).", "r²SCAN+rVV10 single point, 2 runs (56 atoms, 18 k-points, spin-polarised): 13 to 16 s each on 16 vCPUs (AMD EPYC).", "r²SCAN+rVV10 relaxation, 6 runs (56 atoms): from 18 s (12 k-points, 6 steps) to 73 s (80 k-points, 2 steps) on 16 vCPUs, summing to 3.6 min.", "r²SCAN+rVV10 single point with band energies, 2 runs (56 atoms, 3×3×3 k-mesh): 19 s (bands at 44 k-points) and 22 s (bands at 106 k-points) on 16 vCPUs (AMD EPYC).", "Together these used 78 vCPU-minutes."]}}